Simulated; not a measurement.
{"formula": "Sr2MnGe2OS6", "space_group": "P-42_1m", "property": "relaxed structure and formation energy", "method": {"name": "r²SCAN", "program": "dft", "known_error": "On compounds other than oxides and halides in our tests, it missed measured formation enthalpies by 0.06 eV per atom and volumes by 1.6% on average. Its competing phases and elements may have used any of our builds. Put on one zero, their energies agreed within 0.13 meV per atom in nine of ten, but about one magnetic run in fifty ended in another state."}, "notes": ["A learned potential took the relaxation's first steps, and DFT finished it. No distortion of lower symmetry was looked for, except any that an order of spins or orbitals brings, so the crystal may be unstable against one.", "The hull is built from a list of measured and predicted phases of these elements, in the same method. Most of those were relaxed by a learned potential and then loosely by DFT, which in a few left the potential's cell as it was.", "In our tests the cohesive energies of 22 transition metals missed by 0.4 eV per atom on average, and a compound carries its elements' errors in proportion.", "A label such as S1 counts that element's sites, in the structure's order.", "Our list of phases has no other structure of this formula, so none was compared.", "r²SCAN can choose the wrong magnetic order, or give one to a crystal that really has none."], "caution": "Some of these results are doubtful; see the notes after them.", "structure": {"cell": {"a": 9.543, "c": 6.215}, "sites": [["Sr", "4e", 0.1577, 0.6577, 0.4956], ["Mn", "2a", 0, 0, 0], ["Ge", "4e", 0.3748, 0.8748, 0.0851], ["O", "2c", 0, 0.5, 0.7969], ["S", "4e", 0.3662, 0.8662, 0.7391], ["S", "8f", 0.062, 0.1795, 0.7483]], "relaxed_in": "r²SCAN", "before_relaxation": {"source": "a measured one from the Crystallography Open Database", "space_group": "P-42_1m", "cell": {"a": 9.521, "c": 6.2}, "sites": [["Sr", "4e", 0.1572, 0.6572, 0.4931], ["Mn", "2a", 0, 0, 0], ["Ge", "4e", 0.3748, 0.8748, 0.0884], ["O", "2c", 0, 0.5, 0.805], ["S", "4e", 0.3648, 0.8648, 0.7427], ["S", "8f", 0.0608, 0.1809, 0.7443]]}}, "values": {"formation_energy_eV_per_atom": -1.468, "energy_above_hull_meV_per_atom": 0, "cohesive_energy_eV_per_atom": 4.4, "band_gap_eV": 2.41, "gap_is_direct": true, "least_direct_gap_eV": 2.41, "density_g_per_cm3": 3.43, "volume_Å3_per_atom": 23.58, "magnetic_order": "antiferromagnetic", "kind_of_order_is_decided_in_this_method": true, "net_moment_μB_per_formula_unit": 0.0, "dimensions_of_bonding": 3, "is_polar": false, "nearest_neighbours_Å": {"Ge–O": 1.84, "Ge–S": 2.15, "Mn–S": 2.39, "Sr–O": 2.83}, "neighbours": {"Sr": "1 O at 2.83 Å and 7 S at 3.05 to 3.20 Å", "Mn": "4 S at 2.39 Å [MnS₄ tetrahedron, angles 98 to 115°]", "Ge": "1 O at 1.84 Å and 3 S (1 at 2.15 and 2 at 2.22 Å) [GeOS₃ tetrahedron, angles 101 to 117°]", "O": "2 Ge at 1.84 Å (133° apart) and 2 Sr at 2.83 Å", "S1": "1 Ge at 2.15 Å and 3 Sr (2 at 3.15 and 1 at 3.20 Å)", "S2": "1 Ge at 2.22 Å, 1 Mn at 2.39 Å (Ge–S–Mn 111°) and 2 Sr at 3.05 and 3.08 Å"}, "shortest_distances_of_other_pairs_Å": {"Ge–Ge": 3.38, "Sr–Ge": 3.76, "Mn–Ge": 3.81}, "lowest_mixture_of_other_formulas": [{"formula": "SrGeOS2", "space_group": "P2_12_12_1", "share_of_atoms": 0.417, "formation_energy_eV_per_atom": -1.729, "structure_is_by_analogy": true}, {"formula": "Mn2GeS4", "space_group": "Pnma", "share_of_atoms": 0.292, "formation_energy_eV_per_atom": -0.813}, {"formula": "Sr2GeS4", "space_group": "P2_1/m", "share_of_atoms": 0.292, "formation_energy_eV_per_atom": -1.635, "structure_is_from": "the Materials Project"}], "energy_above_that_mixture_meV_per_atom": -34}, "measured": ["Measured at 293 K: a = 9.521 Å and c = 6.200 Å (Endo et al., Inorganic Chemistry, 2017; COD 4345215). The relaxed volume is 0.7% larger. In the measured cell, the relaxed fractional coordinates put every atom within 0.05 Å of its measured place.", "Measured: band gap 3.2 eV (powder, diffuse reflectance).", "Measured: band gap 3.2 eV (tetragonal).", "Measured: band gap 3.51 eV (tetragonal).", "Measured: density 3.45 g/cm³ (tetragonal, calculated from lattice parameters, X-ray).", "Measured: density 3.45 g/cm³ (tetragonal, X-ray density).", "Measured: volume 23.42 Å³/atom (293 K, diffraction)."], "notes_on_the_results": {"notes": ["Through its 1 O and 7 S, Sr shares a face with 1 Sr, edges with 4 Sr and 3 Ge, and corners with 4 Mn and 3 Ge. Through its 4 S, Mn shares corners with 8 Sr and 4 Ge. Through its 1 O and 3 S, Ge shares edges with 3 Sr, and corners with 3 Sr, 2 Mn and 1 Ge (Ge–O–Ge 133°).", "The formation energy is relative to fcc Sr (ferromagnetic in r²SCAN, unlike the real metal; the moments lower that metal by about 8 meV per Sr atom), antiferromagnetic δ-Mn (lower in r²SCAN than its usual form), diamond Ge, O₂ molecules and orthorhombic S₈.", "The relaxed crystal is itself among the listed phases, and the Materials Project or the COD lists a sample in its space group.", "The band gap is direct, at Γ.", "Without a U, the gap in r²SCAN of a compound with moments on an open d shell can be several times too narrow."]}, "run_times": {"relaxation_and_ground_state": ["r²SCAN single point, 3 runs (24 atoms, 16 k-points, spin-polarised): from 18 s (light settings) to 29 s on 4 vCPUs (AMD EPYC), summing to 68 s.", "r²SCAN single point, 6 runs (spin-polarised): from 9 s (48 atoms, 8 k-points, light settings) to 24 s (24 atoms, 72 k-points) on 16 vCPUs (AMD EPYC), summing to 1.7 min.", "r²SCAN relaxation (24 atoms, 16 k-points, spin-polarised, 5 steps): 17 s on 16 vCPUs (AMD EPYC).", "r²SCAN single point with band energies, 2 runs (24 atoms, 72 k-points, spin-polarised): 29 s (bands at 3 k-points) and 38 s (bands at 38 k-points) on 16 vCPUs (AMD EPYC).", "Together these used 54 vCPU-minutes."]}}